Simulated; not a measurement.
{"series": "Core levels after adsorption of SiH3(NSi2H6) on metals with adsorbed O", "what_changes": "the metal, with its usual cover of O", "about": "These values are gathered from the members' own records, and the series may have further members that aren't given here. A pair of members is compared in the methods that have both. The methods disagree on it if two put it in opposite orders, each by more than any stated margin, and it's otherwise too close to tell if one is within that margin. Signs are counted likewise. A percentage is null where the mean size is within the margin. Agreement between methods doesn't show that they're right.", "quantities": [{"quantity": "Si 2p3/2 binding energy from the Fermi level, in eV", "methods_and_checks": ["Plane-wave PAW DFT in VASP 6.6.1, as the difference of total energies with and without a core hole, corrected on a surface for the hole's periodic images. Each functional takes the same structure, which r²SCAN+rVV10 in our DFT code relaxed, mostly from a learned potential's proposal. Each element's binding energies are tied to one measured line, so the functionals' agreement on their size shows little, and it's their changes between members that test them. The runs have a frozen core, and on our test molecules r²SCAN's 2p shifts of Al, Si, P and S were on average 6 to 7% larger than all-electron PySCF's, by up to 0.6 eV, and some metals' were off by as large a share or more. A small shift whose initial- and final-state parts nearly cancel can be off by a larger one. A member with unlike atoms of an element gives the sort that its note names. Unless the quantity names an element, that atom can be of another element from one member to the next, as the one that binds comes first. Outside metals each face has its own zero, its vacuum level, so a change of binding energy between faces includes that of their potentials, and spectra wouldn't show it as it stands. Members can differ in their site and coverage, and their own records have the known errors."], "members": [{"member": "Mo(110), with half a layer of O in threefold hollows (2×1)", "note": "2p3/2 of Si in SiH3(NSi2H6), bonded to 3 H and N; the mean of 1 at 101.29 and 2 at 101.06 in r²SCAN; its sort is unchecked against measurements", "r²SCAN": 101.14, "RPBE": 101.12, "PBEsol": 101.0}, {"member": "Ru(0001), with a quarter layer of O in hcp hollows (2×2)", "note": "2p3/2 of Si in SiH3(NSi2H6), bonded to 3 H and N; the mean of 1 at 101.13 and 2 at 100.94 in r²SCAN; its sort is unchecked against measurements", "r²SCAN": 101.01, "RPBE": 100.99, "PBEsol": 100.9}, {"member": "Ir(111), with a quarter layer of O in fcc hollows (2×2)", "note": "2p3/2 of Si in SiH3(NSi2H6), bonded to 3 H and N; its sort is unchecked against measurements", "r²SCAN": 100.56, "RPBE": 100.6, "PBEsol": 100.49}], "agreement": {"margin": 0.1, "all methods": {"on_each_member's_sign": {"agree": 3, "disagree": 0}, "on_each_pair's_order": {"agree": 2, "disagree": 0, "too_close_to_tell": 1}}, "RPBE against r²SCAN": {"on_each_member's_sign": {"agree": 3, "disagree": 0}, "on_each_pair's_order": {"agree": 3, "disagree": 0}, "mean_difference": 0.0, "mean_absolute_difference_as_percent_of_the_mean_size": 0.0, "mean_absolute_difference_in_changes_between_members_as_percent_of_their_mean_size": 10.3}, "PBEsol against r²SCAN": {"on_each_member's_sign": {"agree": 3, "disagree": 0}, "on_each_pair's_order": {"agree": 2, "disagree": 0, "too_close_to_tell": 1}, "mean_difference": -0.107, "mean_absolute_difference_as_percent_of_the_mean_size": 0.1, "mean_absolute_difference_in_changes_between_members_as_percent_of_their_mean_size": 12.1}}}, {"quantity": "shift from free SiH3(NSi2H6)'s Si bonded to 3 H and N, in eV", "methods_and_checks": ["Plane-wave PAW DFT in VASP 6.6.1, as the difference of total energies with and without a core hole, corrected on a surface for the hole's periodic images. Each functional takes the same structure, which r²SCAN+rVV10 in our DFT code relaxed, mostly from a learned potential's proposal. Each element's binding energies are tied to one measured line, so the functionals' agreement on their size shows little, and it's their changes between members that test them. The runs have a frozen core, and on our test molecules r²SCAN's 2p shifts of Al, Si, P and S were on average 6 to 7% larger than all-electron PySCF's, by up to 0.6 eV, and some metals' were off by as large a share or more. A small shift whose initial- and final-state parts nearly cancel can be off by a larger one. A member with unlike atoms of an element gives the sort that its note names. Unless the quantity names an element, that atom can be of another element from one member to the next, as the one that binds comes first. Outside metals each face has its own zero, its vacuum level, so a change of binding energy between faces includes that of their potentials, and spectra wouldn't show it as it stands. Members can differ in their site and coverage, and their own records have the known errors."], "members": [{"member": "Mo(110), with half a layer of O in threefold hollows (2×1)", "note": "2p3/2 of Si in SiH3(NSi2H6), bonded to 3 H and N; the mean of 1 at -0.78 and 2 at -1.00 in r²SCAN; counted from free SiH3(NSi2H6)'s Si bonded to 3 H and N; its sort is unchecked against measurements", "r²SCAN": -0.93, "RPBE": -1.06, "PBEsol": -0.95}, {"member": "Ru(0001), with a quarter layer of O in hcp hollows (2×2)", "note": "2p3/2 of Si in SiH3(NSi2H6), bonded to 3 H and N; the mean of 1 at -0.81 and 2 at -1.00 in r²SCAN; counted from free SiH3(NSi2H6)'s Si bonded to 3 H and N; its sort is unchecked against measurements", "r²SCAN": -0.94, "RPBE": -1.07, "PBEsol": -0.91}, {"member": "Ir(111), with a quarter layer of O in fcc hollows (2×2)", "note": "2p3/2 of Si in SiH3(NSi2H6), bonded to 3 H and N; counted from free SiH3(NSi2H6)'s Si bonded to 3 H and N; its sort is unchecked against measurements", "r²SCAN": -0.88, "RPBE": -1.01, "PBEsol": -0.88}], "agreement": {"margin": 0.1, "all methods": {"on_each_member's_sign": {"agree": 3, "disagree": 0}, "on_each_pair's_order": {"agree": 0, "disagree": 0, "too_close_to_tell": 3}}, "RPBE against r²SCAN": {"on_each_member's_sign": {"agree": 3, "disagree": 0}, "on_each_pair's_order": {"agree": 0, "disagree": 0, "too_close_to_tell": 3}, "mean_difference": -0.13, "mean_absolute_difference_as_percent_of_the_mean_size": 14.2, "mean_absolute_difference_in_changes_between_members_as_percent_of_their_mean_size": null}, "PBEsol against r²SCAN": {"on_each_member's_sign": {"agree": 3, "disagree": 0}, "on_each_pair's_order": {"agree": 0, "disagree": 0, "too_close_to_tell": 3}, "mean_difference": 0.00333, "mean_absolute_difference_as_percent_of_the_mean_size": 1.8, "mean_absolute_difference_in_changes_between_members_as_percent_of_their_mean_size": null}}}, {"quantity": "N 1s binding energy from the Fermi level, in eV", "methods_and_checks": ["Plane-wave PAW DFT in VASP 6.6.1, as the difference of total energies with and without a core hole, corrected on a surface for the hole's periodic images. Each functional takes the same structure, which r²SCAN+rVV10 in our DFT code relaxed, mostly from a learned potential's proposal. Each element's binding energies are tied to one measured line, so the functionals' agreement on their size shows little, and it's their changes between members that test them. The runs have a frozen core, and on our test molecules r²SCAN's 2p shifts of Al, Si, P and S were on average 6 to 7% larger than all-electron PySCF's, by up to 0.6 eV, and some metals' were off by as large a share or more. A small shift whose initial- and final-state parts nearly cancel can be off by a larger one. A member with unlike atoms of an element gives the sort that its note names. Unless the quantity names an element, that atom can be of another element from one member to the next, as the one that binds comes first. Outside metals each face has its own zero, its vacuum level, so a change of binding energy between faces includes that of their potentials, and spectra wouldn't show it as it stands. Members can differ in their site and coverage, and their own records have the known errors."], "members": [{"member": "Mo(110), with half a layer of O in threefold hollows (2×1)", "note": "1s of N in SiH3(NSi2H6), bonded to 3 Si; its sort is unchecked against measurements", "r²SCAN": 398.12, "RPBE": 398.11, "PBEsol": 398.16}, {"member": "Ru(0001), with a quarter layer of O in hcp hollows (2×2)", "note": "1s of N in SiH3(NSi2H6), bonded to 3 Si; its sort is unchecked against measurements", "r²SCAN": 397.72, "RPBE": 397.73, "PBEsol": 397.82}, {"member": "Ir(111), with a quarter layer of O in fcc hollows (2×2)", "note": "1s of N in SiH3(NSi2H6), bonded to 3 Si, and to Ir of the surface; its sort is unchecked against measurements", "r²SCAN": 397.95, "RPBE": 397.99, "PBEsol": 398.08}], "agreement": {"margin": 0.1, "all methods": {"on_each_member's_sign": {"agree": 3, "disagree": 0}, "on_each_pair's_order": {"agree": 2, "disagree": 0, "too_close_to_tell": 1}}, "RPBE against r²SCAN": {"on_each_member's_sign": {"agree": 3, "disagree": 0}, "on_each_pair's_order": {"agree": 3, "disagree": 0}, "mean_difference": 0.0133, "mean_absolute_difference_as_percent_of_the_mean_size": 0.0, "mean_absolute_difference_in_changes_between_members_as_percent_of_their_mean_size": 12.5}, "PBEsol against r²SCAN": {"on_each_member's_sign": {"agree": 3, "disagree": 0}, "on_each_pair's_order": {"agree": 2, "disagree": 0, "too_close_to_tell": 1}, "mean_difference": 0.09, "mean_absolute_difference_as_percent_of_the_mean_size": 0.0, "mean_absolute_difference_in_changes_between_members_as_percent_of_their_mean_size": 22.5}}}, {"quantity": "shift from free SiH3(NSi2H6)'s N bonded to 3 Si, in eV", "methods_and_checks": ["Plane-wave PAW DFT in VASP 6.6.1, as the difference of total energies with and without a core hole, corrected on a surface for the hole's periodic images. Each functional takes the same structure, which r²SCAN+rVV10 in our DFT code relaxed, mostly from a learned potential's proposal. Each element's binding energies are tied to one measured line, so the functionals' agreement on their size shows little, and it's their changes between members that test them. The runs have a frozen core, and on our test molecules r²SCAN's 2p shifts of Al, Si, P and S were on average 6 to 7% larger than all-electron PySCF's, by up to 0.6 eV, and some metals' were off by as large a share or more. A small shift whose initial- and final-state parts nearly cancel can be off by a larger one. A member with unlike atoms of an element gives the sort that its note names. Unless the quantity names an element, that atom can be of another element from one member to the next, as the one that binds comes first. Outside metals each face has its own zero, its vacuum level, so a change of binding energy between faces includes that of their potentials, and spectra wouldn't show it as it stands. Members can differ in their site and coverage, and their own records have the known errors."], "members": [{"member": "Mo(110), with half a layer of O in threefold hollows (2×1)", "note": "1s of N in SiH3(NSi2H6), bonded to 3 Si; counted from free SiH3(NSi2H6)'s N bonded to 3 Si; its sort is unchecked against measurements", "r²SCAN": -0.66, "RPBE": -0.79, "PBEsol": -0.69}, {"member": "Ru(0001), with a quarter layer of O in hcp hollows (2×2)", "note": "1s of N in SiH3(NSi2H6), bonded to 3 Si; counted from free SiH3(NSi2H6)'s N bonded to 3 Si; its sort is unchecked against measurements", "r²SCAN": -0.93, "RPBE": -1.05, "PBEsol": -0.89}, {"member": "Ir(111), with a quarter layer of O in fcc hollows (2×2)", "note": "1s of N in SiH3(NSi2H6), bonded to 3 Si, and to Ir of the surface; counted from free SiH3(NSi2H6)'s N bonded to 3 Si; its sort is unchecked against measurements", "r²SCAN": -0.21, "RPBE": -0.34, "PBEsol": -0.19}], "agreement": {"margin": 0.1, "all methods": {"on_each_member's_sign": {"agree": 3, "disagree": 0}, "on_each_pair's_order": {"agree": 3, "disagree": 0}}, "RPBE against r²SCAN": {"on_each_member's_sign": {"agree": 3, "disagree": 0}, "on_each_pair's_order": {"agree": 3, "disagree": 0}, "mean_difference": -0.127, "mean_absolute_difference_as_percent_of_the_mean_size": 21.1, "mean_absolute_difference_in_changes_between_members_as_percent_of_their_mean_size": 1.4}, "PBEsol against r²SCAN": {"on_each_member's_sign": {"agree": 3, "disagree": 0}, "on_each_pair's_order": {"agree": 3, "disagree": 0}, "mean_difference": 0.01, "mean_absolute_difference_as_percent_of_the_mean_size": 5.0, "mean_absolute_difference_in_changes_between_members_as_percent_of_their_mean_size": 9.7}}}, {"quantity": "shift from the substrate's own line, of a surface atom that the species has changed, in eV", "methods_and_checks": ["Plane-wave PAW DFT in VASP 6.6.1, as the difference of total energies with and without a core hole, corrected on a surface for the hole's periodic images. Each functional takes the same structure, which r²SCAN+rVV10 in our DFT code relaxed, mostly from a learned potential's proposal. Each element's binding energies are tied to one measured line, so the functionals' agreement on their size shows little, and it's their changes between members that test them. The runs have a frozen core, and on our test molecules r²SCAN's 2p shifts of Al, Si, P and S were on average 6 to 7% larger than all-electron PySCF's, by up to 0.6 eV, and some metals' were off by as large a share or more. A small shift whose initial- and final-state parts nearly cancel can be off by a larger one. A member with unlike atoms of an element gives the sort that its note names. Unless the quantity names an element, that atom can be of another element from one member to the next, as the one that binds comes first. Outside metals each face has its own zero, its vacuum level, so a change of binding energy between faces includes that of their potentials, and spectra wouldn't show it as it stands. Members can differ in their site and coverage, and their own records have the known errors."], "members": [{"member": "Mo(110), with half a layer of O in threefold hollows (2×1)", "note": "3d5/2 of surface Mo bonded to H, O and 10 Mo; its sort is unchecked against measurements", "r²SCAN": 0.12, "RPBE": 0.09, "PBEsol": 0.09}, {"member": "Ru(0001), with a quarter layer of O in hcp hollows (2×2)", "note": "3d5/2 of surface Ru bonded to H and 9 Ru; its sort is unchecked against measurements", "r²SCAN": -0.39, "RPBE": -0.37, "PBEsol": -0.34}, {"member": "Ir(111), with a quarter layer of O in fcc hollows (2×2)", "note": "4f7/2 of surface Ir bonded to 9 Ir, and to N of the species; its sort is unchecked against measurements", "r²SCAN": -0.47, "RPBE": -0.47, "PBEsol": -0.44}], "agreement": {"margin": 0.1, "all methods": {"on_each_member's_sign": {"agree": 2, "disagree": 0, "too_close_to_tell": 1}, "on_each_pair's_order": {"agree": 2, "disagree": 0, "too_close_to_tell": 1}}, "RPBE against r²SCAN": {"on_each_member's_sign": {"agree": 2, "disagree": 0, "too_close_to_tell": 1}, "on_each_pair's_order": {"agree": 2, "disagree": 0, "too_close_to_tell": 1}, "mean_difference": -0.00333, "mean_absolute_difference_as_percent_of_the_mean_size": 5.1, "mean_absolute_difference_in_changes_between_members_as_percent_of_their_mean_size": 8.5}, "PBEsol against r²SCAN": {"on_each_member's_sign": {"agree": 2, "disagree": 0, "too_close_to_tell": 1}, "on_each_pair's_order": {"agree": 2, "disagree": 0, "too_close_to_tell": 1}, "mean_difference": 0.0167, "mean_absolute_difference_as_percent_of_the_mean_size": 11.2, "mean_absolute_difference_in_changes_between_members_as_percent_of_their_mean_size": 13.6}}}]}